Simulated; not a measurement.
{"formula": "BaCuO2", "space_group": "Cmcm", "property": "lattice thermal conductivity", "of": {"temperature_K": 300}, "method": {"name": "the phonons' Boltzmann equation with three-phonon, four-phonon and isotope scattering but none by spins, and wave-like tunnelling between branches, on forces from r²SCAN", "program": "The DFT code, phono3py 4.13 and FourPhonon 1.3, with our own scripts for the force constants", "known_error": "In our test of r²SCAN near 300 K on 44 crystals that are bonded in three dimensions, it lay typically 13% above single crystals' measured values and 50% above polycrystals', and one in ten was off by a factor of 2. None of those was a metal or a magnet, or held hydrogen."}, "notes": ["The crystal is taken as perfectly ordered, and any mixing of its elements on one kind of site, as in a solid solution, would usually lower the conductivity, and greatly if their masses differ widely.", "The conductivity is a mean over directions, for the perfect lattice as it is at 0 K, whether or not that survives to this temperature.", "The force constants were fitted to the forces in 68 randomly displaced supercells, with Born charges found by perturbation theory with PBEsol+U, on the crystal as relaxed in that, with a U of 7 eV on Cu.", "The strongest bonds set the cubic forces' share, which says little of a loosely held atom.", "The carriers' medians are weighted by the heat that each mode carries, and that of the free path needn't be the product of the other two. These medians follow whichever modes still carry the heat, so more scattering can raise them.", "Branches are counted from the lowest at each wavevector.", "The phonons' mesh has 1,350 wavevectors, and a listed mode's share of the heat is that of all its equivalent wavevectors together. The modes nearest Γ also stand for the longer waves that the mesh misses, so their shares, and those of the lowest frequencies, depend on the mesh.", "Tunnelling between branches is in the conductivity, and is left out of the shares of the heat and of the medians.", "The grains' walls are taken to scatter every phonon. The values by axis within one grain have the bulk crystal's tunnelling.", "An element's sites are numbered in the order in which the structure lists them.", "The heat capacity and the diffusivity too are the vibrations' alone.", "Wavevectors q are in the reciprocal axes of the conventional cell. After ≡ comes the shortest equivalent one.", "The remaining notes are on the crystal's structure and ground state.", "r²SCAN can choose the wrong magnetic order, or give one to a crystal that really has none."], "caution": "The crystal's structure or ground state is in some doubt; see the notes after the results.", "structure": {"cell": {"a": 3.963, "b": 16.542, "c": 4.019}, "sites": [["Ba", "4c", 0, 0.1644, 0.25], ["Cu", "4c", 0, 0.4391, 0.25], ["O", "4c", 0, 0.3249, 0.25], ["O", "4c", 0, 0.5525, 0.25]], "relaxed_in": "r²SCAN", "starting_structure": "a calculated one from the Materials Project"}, "values": {"conductivity_W_per_m_K": 5.7, "conductivity_by_axis_W_per_m_K": {"a": 4.1, "b": 4.8, "c": 8.1}, "isotopically_pure_conductivity_W_per_m_K": 5.7, "conductivity_in_100_nm_grains_W_per_m_K": 3.5, "conductivity_by_axis_within_one_100_nm_grain_W_per_m_K": {"a": 2.7, "b": 2.7, "c": 5.2}, "frequency_below_which_heat_is_carried_in_100_nm_grains_cm-1": {"50%": 73, "90%": 248}, "percent_of_heat_by_the_lowest_three_branches_in_100_nm_grains": 58, "lattice_thermal_diffusivity_mm2_per_s": 2.6, "isochoric_heat_capacity_MJ_per_m3_K": 2.17, "heat_carriers": {"median_free_path_nm": 39, "median_speed_km_per_s": 2.5, "median_lifetime_ps": 16, "percent_of_heat_capacity_that_carries_half_the_heat": 0.87}, "frequency_below_which_heat_is_carried_cm-1": {"50%": 49, "90%": 166}, "percent_of_heat_by_frequency_cm-1": {"0 to 50": 50, "50 to 100": 31, "100 to 150": 7, "150 to 200": 3, "200 to 250": 3, "250 to 300": 2, "over 300": 4}, "percent_of_heat_by_branch": {"1": 26, "2": 26, "3": 21, "4": 4, "5": 7, "6": 2, "7 to 24": 14}, "modes_that_carry_the_most_heat": [{"branch": 2, "at": "q = (0, 0, 1/15)", "equivalent_wavevectors": 2, "frequency_cm-1": 17, "speed_km_per_s": 3.1, "lifetime_ps": 360, "percent_of_heat": 4.9}, {"branch": 2, "at": "q = (0, 1/3, 0)", "equivalent_wavevectors": 2, "frequency_cm-1": 20, "speed_km_per_s": 2.9, "lifetime_ps": 280, "percent_of_heat": 4.3}, {"branch": 1, "at": "q = (1/15, 0, 1/15)", "equivalent_wavevectors": 4, "frequency_cm-1": 19, "speed_km_per_s": 2.8, "lifetime_ps": 190, "percent_of_heat": 3.8}, {"branch": 3, "at": "q = (0, 1/3, 1/15)", "equivalent_wavevectors": 4, "frequency_cm-1": 48, "speed_km_per_s": 5.3, "lifetime_ps": 30, "percent_of_heat": 2.4}, {"branch": 3, "at": "q = (1/15, 1/3, 1/15)", "equivalent_wavevectors": 8, "frequency_cm-1": 51, "speed_km_per_s": 4.9, "lifetime_ps": 17, "percent_of_heat": 2.0}, {"branch": 3, "at": "q = (0, 0, 1/15)", "equivalent_wavevectors": 2, "frequency_cm-1": 30, "speed_km_per_s": 5.3, "lifetime_ps": 50, "percent_of_heat": 2.0}, {"branch": 3, "at": "q = (1/15, 1/3, 0)", "equivalent_wavevectors": 4, "frequency_cm-1": 43, "speed_km_per_s": 5.0, "lifetime_ps": 27, "percent_of_heat": 1.9}, {"branch": 3, "at": "q = (1/15, 0, 0)", "equivalent_wavevectors": 2, "frequency_cm-1": 24, "speed_km_per_s": 4.1, "lifetime_ps": 76, "percent_of_heat": 1.9}], "heat_capacity_weighted_anharmonic_linewidth_percent_of_frequency": 2.6, "cubic_forces_at_classical_thermal_displacements_percent_of_harmonic": 20, "four_phonon_percent_of_heat_carrying_phonons_scattering": 6, "tunnelling_percent_of_conductivity": 3}, "ground_state": {"method": "r²SCAN", "program": "dft", "energy_above_hull_meV_per_atom": 0, "magnetic_order": "antiferromagnetic"}, "notes_on_the_results": {"notes": ["The forces are those of the antiferromagnetic state that was calculated, at 0 K. Its spins then have less symmetry than the crystal, so the fit averages the force constants over their domains, and misses the harmonic forces by 2.7%. Heat that the spins carry is left out, and so is their scattering of phonons. That scattering would lower the lattice's part, above all where the spins are disordered. In our test at 300 K, MnF₂, MnO and MnTe, and NiO and Fe₂O₃ with a U, came out at 0.7 to 1.4 times their measured conductivities, but Cr₂O₃ at 3.4 times.", "The conductivity would be 6% higher without four-phonon scattering, and 2% lower in the relaxation-time approximation.", "Our own correction for the longest sound waves, which phono3py's mesh samples poorly, gives 13% of the conductivity.", "Tunnelling isn't calculated again for the mean values without four-phonon scattering, with one isotope of each element and in grains, but is held at 0.20 W/(m K).", "By the fitted force constants, the lowest optical mode at Γ is 68 cm⁻¹, moving the atoms mostly along a, with 65% of its kinetic energy on Ba, 19% on Cu and 16% on O; and the lowest mode of the waves that double the cell, at the zone-boundary point q = (1, 0, 0) ≡ (0, 1, 0), is 28 cm⁻¹, moving the atoms mostly along a, with 68% of its kinetic energy on Ba, 16% on O (12% on O1) and 16% on Cu. Under 40 cm⁻¹ the fit can be off by tens of cm⁻¹, and can hide a weak instability.", "A separate calculation of its harmonic spectrum, by frozen waves, found no imaginary mode at its own wavevectors.", "The remaining notes are on the crystal's structure and ground state.", "Without a U, the gap in r²SCAN of a compound with moments on an open d shell can be several times too narrow."]}, "run_times": {"this_property": ["Drawing of randomly displaced supercells: 2 s on 4 vCPUs (AMD EPYC).", "r²SCAN single point, 72 runs (spin-polarised): from 19 s (48 atoms, 2×2×2 k-mesh) to 3.0 min (80 atoms, 24 k-points) on 16 vCPUs (AMD EPYC), summing to 87 min.", "PBEsol+U single point, 4 runs (16 atoms, spin-polarised): from 6 s (25 k-points, light settings) to 15 s (40 k-points) on 4 vCPUs (AMD EPYC), summing to 41 s.", "PBEsol+U single point (16 atoms, 150 k-points, spin-polarised): 9 s on 16 vCPUs (AMD EPYC).", "PBEsol+U search for the lowest filling of the orbitals, 2 runs (16 atoms, 10 k-points, spin-polarised, light settings): 5 to 8 s each on 4 vCPUs (AMD EPYC).", "PBEsol+U relaxation (16 atoms, 40 k-points, spin-polarised, 6 steps): 11 s on 16 vCPUs (AMD EPYC).", "PBEsol+U single point with band energies, 3 runs (16 atoms, 150 k-points, spin-polarised): from 14 s (bands at 21 k-points) to 22 s (bands at 98 k-points) on 16 vCPUs (AMD EPYC), summing to 58 s.", "PBEsol+U DFPT permittivity and Born charges with their ground state (16 atoms, 80 k-points, 768-point k-mesh for the field's response in a reduced basis, spin-polarised): 9.1 min on 32 vCPUs (Intel Xeon).", "phono3py and FourPhonon, phonon Boltzmann transport with three-phonon scattering and randomly sampled four-phonon processes, after a fit of force constants to given forces (8 atoms, 1,350 three-phonon q-points): 4.2 min on 16 vCPUs (AMD EPYC).", "Together these used 29 vCPU-hours."]}}